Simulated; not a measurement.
{"formula": "Mg8IrCu2", "space_group": "C2/m", "property": "relaxed structure and formation energy", "method": {"name": "r²SCAN", "program": "dft", "known_error": "On alloys and other crystals with few anions or none in our tests, it missed measured formation enthalpies by 0.05 eV per atom and volumes by 1.5% on average. Its competing phases and elements may have used any of our builds. Put on one zero, their energies agreed within 0.13 meV per atom in nine of ten, but about one magnetic run in fifty ended in another state."}, "notes": ["A learned potential took the relaxation's first steps, and DFT finished it. No distortion of lower symmetry was looked for, except any that an order of spins or orbitals brings, so the crystal may be unstable against one.", "The values with spin–orbit coupling rest on a further run, with no atom moved. All the others leave it out.", "The hull is built from a list of measured and predicted phases of these elements, in the same method. Most of those were relaxed by a learned potential and then loosely by DFT, which in a few left the potential's cell as it was.", "In our tests the cohesive energies of 22 transition metals missed by 0.4 eV per atom on average, and a compound carries its elements' errors in proportion.", "The states at the Fermi level are averaged over about 0.1 eV.", "A label such as Mg1 counts that element's sites, in the structure's order.", "The formation energy is relative to hcp Mg, fcc Ir and fcc Cu.", "Our list of phases has no other structure of this formula, so none was compared."], "structure": {"cell": {"a": 14.772, "b": 4.482, "c": 6.517, "beta": 112.38}, "sites": [["Mg", "4i", 0.1063, 0, 0.4391], ["Mg", "4i", 0.1667, 0, 0.9309], ["Mg", "4i", 0.3227, 0, 0.7523], ["Mg", "4i", 0.4742, 0, 0.2201], ["Ir", "2a", 0, 0, 0], ["Cu", "4i", 0.3126, 0, 0.3271]], "relaxed_in": "r²SCAN", "before_relaxation": {"source": "a calculated one from the Alexandria database", "space_group": "C2/m", "cell": {"a": 14.888, "b": 4.503, "c": 6.606, "beta": 113}, "sites": [["Mg", "4i", 0.1061, 0, 0.4391], ["Mg", "4i", 0.1667, 0, 0.9298], ["Mg", "4i", 0.3228, 0, 0.7527], ["Mg", "4i", 0.4746, 0, 0.2206], ["Ir", "2a", 0, 0, 0], ["Cu", "4i", 0.3137, 0, 0.3282]]}}, "values": {"formation_energy_eV_per_atom": -0.118, "energy_above_hull_meV_per_atom": 71, "cohesive_energy_eV_per_atom": 2.72, "band_gap_eV": 0.0, "states_at_fermi_level_per_eV_per_atom": 0.34, "unenhanced_sommerfeld_coefficient_mJ_per_K2_per_mol_of_atoms": 0.8, "density_g_per_cm3": 4.28, "volume_Å3_per_atom": 18.14, "magnetic_order": "none", "formation_energy_with_spin_orbit_eV_per_atom": -0.112, "band_gap_with_spin_orbit_eV": 0.0, "states_at_fermi_level_with_spin_orbit_per_eV_per_atom": 0.34, "dimensions_of_bonding": 3, "is_polar": false, "nearest_neighbours_Å": {"Mg–Cu": 2.66, "Mg–Ir": 2.67}, "neighbours": {"Mg1": "1 Ir at 2.69 Å, 3 Cu (2 at 2.72 and 1 at 3.39 Å) and 6 Mg at 2.95 to 3.07 Å", "Mg2": "3 Cu (1 at 2.66 and 2 at 2.89 Å), 1 Ir at 2.67 Å and 8 Mg at 2.95 to 3.19 Å [distorted cuboctahedron]", "Mg3": "3 Cu (1 at 2.72 and 2 at 2.92 Å) and 8 Mg at 2.94 to 3.07 Å", "Mg4": "1 Cu at 2.73 Å, 2 Ir at 2.76 Å and 8 Mg at 2.94 to 3.43 Å [1 more Cu at 3.40 Å]", "Ir": "8 Mg (2 at 2.67, 2 at 2.69 and 4 at 2.76 Å) [distorted cube]", "Cu": "11 Mg (9 at 2.66 to 2.92 and 2 at 3.39 to 3.40 Å)"}, "lowest_mixture_of_other_formulas": [{"formula": "Mg44Ir7", "space_group": "F-43m", "share_of_atoms": 0.662, "formation_energy_eV_per_atom": -0.228, "structure_is_from": "the Materials Project"}, {"formula": "MgCu2", "space_group": "Fd-3m", "share_of_atoms": 0.208, "formation_energy_eV_per_atom": -0.126, "structure_is_from": "the Materials Project"}, {"formula": "Mg2Cu", "space_group": "Fddd", "share_of_atoms": 0.13, "formation_energy_eV_per_atom": -0.095, "structure_is_from": "the Materials Project"}], "energy_above_that_mixture_meV_per_atom": 71}, "notes_on_the_results": {"notes": ["No lower state came from starting with parallel or opposed spins."]}, "run_times": {"relaxation_and_ground_state": ["The learned potential PET-MAD, first guess at the structure, which DFT may not use (11 atoms): 14 s on 4 vCPUs (AMD EPYC).", "r²SCAN single point, 5 runs (11 atoms): from 8 s (200 k-points, light settings) to 17 s (48 k-points, spin-polarised) on 4 vCPUs (AMD EPYC), summing to 68 s.", "r²SCAN single point, 7 runs: from 7 s (11 atoms, 160 k-points, spin-polarised, light settings) to 40 s (22 atoms, 120 k-points, spin-polarised, light settings) on 16 vCPUs (AMD EPYC), summing to 2.0 min.", "r²SCAN relaxation, 2 runs (11 atoms, 5 steps): 14 s (192 k-points) and 20 s (480 k-points) on 16 vCPUs (AMD EPYC).", "r²SCAN single point with band energies (11 atoms, 243 k-points, bands at 296 k-points): 12 s on 16 vCPUs (AMD EPYC).", "r²SCAN single point with density of states (11 atoms, 135 k-points, 1,080-point k-mesh for the density of states): 15 s on 16 vCPUs (AMD EPYC).", "r²SCAN+SOC single point with density of states (11 atoms, 135 k-points, 1,080-point k-mesh for the density of states): 37 s on 16 vCPUs (AMD EPYC).", "Together these used 64 vCPU-minutes."]}}